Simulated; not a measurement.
{"formula": "BaLu2O4", "space_group": "Pnma", "property": "point defect", "of": {"defect": "Zr on Lu's site", "site": ["Lu", "4c", 0.0782, 0.25, 0.8921]}, "method": {"name": "DD-RSH-CAM supercell at one k-point, with the atoms relaxed from where r²SCAN left them after a search in PBEsol, and corrected for its size", "program": "VASP 6.6.1, with our DFT code for the band gap and the permittivities, and pydefect 0.10.1 for the correction", "known_error": "Seventeen donors' levels were 0.19 eV from measured ones on average, but the six deeper than 0.1 eV were 0.4 off and the worst 1.7; those tests had no relaxation in the hybrid."}, "notes": ["An element's sites are numbered in the order in which the structure lists them.", "The remaining notes are on the crystal's structure and ground state.", "The gap in r²SCAN is typically 20 to 30% too narrow, by our tests."], "caution": "Some of these results are doubtful; see the notes after them.", "values": {"stable_charges": null, "transition_levels": null}, "structure": {"cell": {"a": 10.299, "b": 3.379, "c": 11.93}, "sites": [["Ba", "4c", 0.2463, 0.25, 0.1499], ["Lu", "4c", 0.0724, 0.25, 0.3897], ["Lu", "4c", 0.0782, 0.25, 0.8921], ["O", "4c", 0.07, 0.25, 0.5738], ["O", "4c", 0.2908, 0.25, 0.8461], ["O", "4c", 0.3866, 0.25, 0.5179], ["O", "4c", 0.4804, 0.25, 0.2825]], "relaxed_in": "r²SCAN", "starting_structure": "a calculated one from the Materials Project"}, "ground_state": {"method": "r²SCAN", "program": "our DFT code", "energy_above_hull_meV_per_atom": 0, "magnetic_order": "none"}, "notes_on_the_results": {"notes": ["Charges from +1 to −1 were calculated, in a supercell of 84 atoms whose images lie 10.1 Å apart. There, at one mean-value k-point, away from Γ, VASP relaxed 31 defect structures with PBEsol, and then, with r²SCAN, the best at each charge that the defect held. A relaxation stops, often at its first step in the second functional, once it is predicted to gain under 4 meV more in the first or 8 meV in the second, and that gain is counted. One that runs out of steps may have up to 50 meV left. The size correction (after Kumagai and Oba) uses a static permittivity of 16.3 to 18.8 by axis. Each of two sites of Lu had its own search through the charges. The numbers here are for the site Lu2, on which the defect costs least in r²SCAN, to within 0.05 eV, at a charge of 0.", "VASP then relaxed the perfect cell and two of the defect's structures in DD-RSH-CAM, on the same lattice. The perfect cell's atoms moved by up to 0.03 Å, which gained 0.05 eV, and the defect's structures were given the same moves beforehand. The valence-band top is the perfect cell's highest level, moved by r²SCAN's step from its k-point to the true top. The gap of 6.05 eV is DD-RSH-CAM's by our DFT code on r²SCAN's structure, plus the 0.03 eV by which relaxing widened it at the cell's k-point. DD-RSH-CAM's share of exact exchange falls from 100% at short range to 24% at long range, which is the inverse of the crystal's electronic permittivity, and is half way between at 0.3 Å.", "With r²SCAN, VASP also ran the states that are stable or nearly so in a larger supercell, of 168 atoms whose images lie 14.5 Å apart, but at a charge of 0, a carrier that was held in the first cell didn't stay localised there. So they all keep the first cell's energies, of which that state's is less sure than usual.", "Its levels in DD-RSH-CAM aren't settled, since at a charge of 0 a carrier has a wide orbital, which in so small a cell gains up to 0.4 eV too much by exchange with itself.", "Counting from the valence-band top, the study from r²SCAN's energies, in HSE06's gap of 4.7 eV, has (+1/0) at 4.49 eV. That puts (+1/0) 0.20 eV below HSE06's conduction-band bottom. That study's energy at a charge of 0 isn't plain r²SCAN's, whose self-interaction tends to spread a carrier. The trapped electron's energy is taken from its orbital, as calculated in the same structure without that carrier. Not all of that study's levels are settled.", "These further numbers aren't settled. By DD-RSH-CAM's own states, at +1 and 0, (+1/0) lies 0.25 eV below the conduction-band bottom. The energy of so spread an electron depends on the cell. At its one k-point, the perfect crystal's lowest empty level lies 0.38 eV above the conduction-band bottom, and the electron gains up to 0.40 eV by exchange with itself.", "The remaining notes are on the crystal's structure and ground state.", "Learned potentials relaxed some other structures of this formula and put them higher, and DFT didn't calculate them, so one may still be lower."]}, "run_times": {"this_property": ["Our DFT code, r²SCAN DFPT permittivity and Born charges with their ground state (28 atoms, 24 k-points, further k-points of its own for the field's response): 2.8 min on 4 vCPUs (Intel Xeon 6975P-C).", "Our DFT code, RPA@r²SCAN dielectric matrix at one q-point with its ground state (28 atoms, 3 k-points, 1,732 empty bands, 150 eV screening cutoff): 54 s on 16 vCPUs (AMD EPYC).", "Our DFT code, DD-RSH-CAM single point (28 atoms, 12 k-points): 2.3 min on 16 vCPUs (AMD EPYC).", "Our DFT code, DD-RSH-CAM's screened stand-in single point with band energies (28 atoms, 12 k-points, bands at 3 k-points): 4.2 min on 16 vCPUs (AMD EPYC).", "Our DFT code, r²SCAN single point (28 atoms, 24 k-points): 40 s on 4 vCPUs (Intel Xeon Platinum 8259CL).", "Our DFT code, HSE06 single point with band energies (28 atoms, 12 k-points, bands at 3 k-points): 2.3 min on 16 vCPUs (AMD EPYC).", "Our DFT code, r²SCAN single point with band energies (28 atoms, 48 k-points, bands at 4 k-points): 24 s on 4 vCPUs (AMD EPYC 9R45).", "Our DFT code, r²SCAN DFPT Γ-point phonons, permittivity and Born charges with their ground state (28 atoms, 24 k-points, further k-points of its own for the field's response): 7 s on one H100 GPU.", "pydefect, finite-size charge corrections, 46 runs: 2 to 7 s each on 4 vCPUs, summing to 2.2 min.", "Its runs, timed or not, include those on the perfect crystal, and the semilocal search for the defect's structures."]}}